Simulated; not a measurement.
{"formula": "SrAgW2O8", "space_group": "P-1", "property": "magnetic ground state among collinear orders", "method": {"name": "r²SCAN", "program": "dft", "known_error": "On insulators without a U in our tests, it told rightly whether a magnet has a net moment or is an antiferromagnet in 124 of 135, missed measured ordered moments by 0.4 μB on average, and gave an order to 9 of 22 that really have none. Its competing phases and elements may have used one too. Put on one zero, their energies agreed within 0.13 meV per atom in nine of ten, but about one magnetic run in fifty ended in another state."}, "notes": ["The moments are spins alone, and a site's is that within a sphere whose radius is about 0.4 of its atom's shortest bond.", "A label such as O2 counts that element's sites, in the structure's order.", "The values with spin–orbit coupling rest on a further run, with no atom moved and the spins started along c. All the others leave it out."], "caution": "Some of these results are doubtful; see the notes after them.", "values": {"magnetic_order": "antiferromagnetic", "kind_of_order_is_decided_in_this_method": true, "net_moment_μB_per_formula_unit": 0.0, "site_moments_μB": {"Ag": [0.39, -0.39], "O2": [0.07, -0.07], "O4": [0.08, -0.08]}, "with_spin_orbit": {"sizes_of_spin_moments_μB": {"Ag": 0.38}}, "without_it_on_the_same_k_points": {"sizes_of_spin_moments_μB": {"Ag": 0.38}}, "list_of_orders": [{"order": "the ground state's order (spins opposed in all of the Ag–Ag pairs at 4.99 Å, none at 6.24 Å and none at 6.27 Å)", "energy_meV_per_magnetic_atom": -50}, {"order": "spins opposed in none of the Ag–Ag pairs at 4.99 Å, all at 6.24 Å and all at 6.27 Å", "energy_meV_per_magnetic_atom": -43}, {"order": "spins opposed in all of the Ag–Ag pairs at 4.99 Å, none at 6.24 Å and all at 6.27 Å", "energy_meV_per_magnetic_atom": -5.7}, {"order": "spins opposed in none of the Ag–Ag pairs at 4.99 Å, all at 6.24 Å and none at 6.27 Å", "energy_meV_per_magnetic_atom": -0.3}, {"order": "parallel spins", "energy_meV_per_magnetic_atom": 0}]}, "structure": {"cell": {"a": 4.992, "b": 6.269, "c": 6.239, "alpha": 68.28, "beta": 89.06, "gamma": 69.02}, "sites": [["Ag", "1a", 0, 0, 0], ["Sr", "1f", 0.5, 0, 0.5], ["W", "2i", 0.2526, 0.4841, 0.831], ["O", "2i", 0.1312, 0.3187, 0.1751], ["O", "2i", 0.2343, 0.2253, 0.7769], ["O", "2i", 0.2946, 0.6813, 0.5599], ["O", "2i", 0.3541, 0.6919, -0.0003]], "relaxed_in": "r²SCAN", "starting_structure": "a calculated one from the Alexandria database"}, "ground_state": {"method": "r²SCAN", "program": "dft", "energy_above_hull_meV_per_atom": 41}, "notes_on_the_results": {"notes": ["By their coarse meshes of k-points, the list's energies can be several meV off.", "Spins are opposed in all of the Ag–Ag pairs at 4.99 Å and in none at 6.24 Å. The spins form alternating (100) layers, 4.6 Å apart.", "This is the lowest state found from eight collinear starts. The list's distances and energies, per Ag, are from rougher runs with fewer k-points, on the structure relaxed from parallel spins. With the full k-points, and relaxed only where that promised a gain, this state lies 54 meV per Ag below parallel spins. Relaxing this order promised next to no gain, so its structure is the one to which the parallel start relaxed. The list leaves out the state without moments, which lies at +17.5. In the list, the states at −0.3 and 0 are metals.", "Without a U, the gap in r²SCAN of a compound with moments on an open d shell can be several times too narrow."]}}